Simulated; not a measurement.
{"formula": "In2TeSe", "space_group": "I4_1/amd", "property": "band gap", "method": {"name": "HSE06, without phonons or spin–orbit coupling, but for the values that name the coupling", "program": "dft", "known_error": "In our tests HSE06 closed several narrow gaps, of up to 0.3 eV, and an optical one of 0.75 eV. A zero can also be false where the real crystal has a lower symmetry."}, "notes": ["The calculation keeps the crystal's symmetry, so it could miss a gap that needs orbitals or charges to order, or atoms to pair."], "values": {"band_gap_eV": 0.0, "band_gap_with_spin_orbit_eV": 0.0}, "structure": {"origin_choice": 2, "cell": {"a": 6.04, "c": 11.969}, "sites": [["In", "8e", 0, 0.25, 0.1353], ["Te", "4a", 0, 0.75, 0.125], ["Se", "4b", 0, 0.25, 0.375]], "relaxed_in": "r²SCAN+rVV10", "starting_structure": "a calculated one from the Alexandria database"}, "ground_state": {"method": "r²SCAN+rVV10", "program": "dft", "energy_above_hull_meV_per_atom": 85, "band_gap_eV": 0.0, "band_gap_with_spin_orbit_eV": 0.0, "magnetic_order": "none"}, "notes_on_the_results": {"notes": ["When HSE06 is made self-consistent with spin–orbit coupling, there is still no gap.", "The remaining notes are on the crystal's structure and ground state.", "The crystal's relaxation began in space group Fddd with 8 atoms in the primitive cell, and ended within 0.03 Å of the higher symmetry of space group I4_1/amd."]}, "run_times": {"this_property": ["HSE06 single point with band energies (8 atoms, 75 k-points, bands at 5 k-points): 25 s on 16 vCPUs (AMD EPYC).", "r²SCAN+SOC single point with band energies (8 atoms, 147 k-points, with a search for the band edges over many further k-points): 21 s on 16 vCPUs (Intel Xeon).", "HSE06+SOC single point with band energies (8 atoms, 75 k-points, bands at 2 k-points): 2.2 min on 32 vCPUs (AMD EPYC).", "r²SCAN single point, 2 runs (8 atoms): 6 s (75 k-points) and 13 s (432 k-points) on 4 vCPUs (AMD EPYC).", "r²SCAN single point with band energies (8 atoms, 200 k-points, bands at 112 k-points): 9 s on 16 vCPUs (AMD EPYC).", "Together these used 87 vCPU-minutes."]}}